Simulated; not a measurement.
{"property": "binding of a point defect to a dislocation", "host": "SiC", "host_structure": "zinc-blende", "dislocation": "90° Shockley partial", "burgers_vector": "1/6⟨112⟩, 1.78 Å long", "line": "⟨110⟩", "glide_plane": "{111}", "core": "Si core", "form": "glide set, with the double-period reconstruction", "defect": "F in place of C", "series": ["Substitutes for C, and its vacancy, at the 90° Shockley partial (Si core; double period) in 3C-SiC, by defect", "F in place of C at the dislocations of 3C-SiC, by dislocation"], "definition": "The defect's energy in the perfect crystal less that at its best place found at the core, each over the same cell without it, so that a positive value means attraction. The defect is defined by the atoms added and removed, and may take any shape. The main value has the Fermi level at the middle of each method's own gap, and on each side the charge that HSE06 makes stable there, among those found. The cores' own bands keep their filling.", "cell": "A periodic cell of 576 atoms, 12.3 Å long along the line, has two straight dislocations of opposite sign, joined by a ribbon of intrinsic stacking fault. Each lies 15 Å from the nearest other, and the cell was strained to cancel its mean stress, except along the line. The two cores are chemically unlike. One dislocation takes the defect.", "method": "Plane-wave PAW DFT in our DFT code, at 0 K, with no vibrations or spin–orbit coupling. Every run has a cutoff of 330 eV (the middle of its fade, and below the program's default for many elements) and Gaussian smearing of 0.01 eV. r²SCAN relaxed the structures, at its own lattice. The values in HSE06 and a dielectric-dependent r²SCAN hybrid (15.3% exact exchange, which is 1/ε∞ in r²SCAN) are single points on those. Each supercell's energy follows our DFT code's search for lower electronic states, magnetic ones included. The reference is a perfect supercell of 576 atoms with the same length along the line. Forces are under 0.02 eV/Å, at the k-point (¼, ¼, ¼). Charged cells have Kumagai and Oba's correction, with r²SCAN's static permittivity (a mean of 9.8), and the two cells are aligned by the potential at the atoms farthest from the cores. A charge counts only where our own test finds its carriers bound to the defect, and not spread through the cell or along a core. A carrier that only a hybrid's own relaxation would trap is missed.", "search": "At the core the learned potential PET-MAD made 66 relaxations, from unlike sites and from random leaps. At each charge of the main search another learned potential relaxed 46 starts. DFT relaxed 25 structures: the lowest of those and some sites picked for their strain or bonding, and at other charges its own lowest and some with a bond opened. The perfect crystal was searched likewise, with 13 in DFT.", "known_errors": "This kind of calculation missed its small check against measurements. In Si, r²SCAN binds neutral O 44% and neutral B 90% more strongly than measured, and neutral Au 53% more weakly, though measurements average over sites. A weaker check of sites, mostly against images of nitride alloys, passed with 9 of 10: in eight cases in GaN, AlN and diamond (four from one experiment) r²SCAN puts the solute on the observed side of the core, as its size alone would, and in GaN it picks the dislocation that gathers more Al, but not the one that gathers more Mg. Binding energies in other hosts, and the charge levels, are unchecked. In 15 repeats, a cell with 1.8 times the atoms changed r²SCAN's binding by 0.025 eV (3%) on average, and by up to 0.08 eV (20%) for a charged dopant in GaAs. In 5, a longer line changed it by 0.016 eV (1%) on average. In 29 random cases, two searches from different seeds, one twice as wide and neither with exchanges of atoms, gave main values within 0.05 eV in 25. For a vacancy and an interstitial in SiC they differed by 0.6 and 0.7 eV (19 and 66%). In 6 cases the energy at some charge differed by over 0.1 eV, so the other charges and the levels are less sure. On 67 bindings in 14 semiconductors, r²SCAN in VASP differed by 0.024 eV (2%) on average, and at most by 0.18 eV (43%), for Cu in InP. That leaves out five in which VASP ended in another spin state, and those in which it gave no value. In 58 tests of r²SCAN, PBEsol and RPBE on small cells, these settings gave forces within 0.5% of those at 600 eV with the default cores.", "doubts": ["Some of these results are doubtful; see the notes after them."], "charge": {"at_the_core": 1, "in_the_perfect_crystal": 2}, "binding_energy_eV": {"r²SCAN": 2.24, "HSE06": 2.1, "dielectric-dependent r²SCAN hybrid": 2.3}, "agreement": "All find attraction. They span 0.20 eV, or 9% of their mean size.", "by_charge": {"+3": {"r²SCAN at the core": "2 Si at 1.80–1.81 Å, 0.0 μB, but not stable while the clean core is neutral, so the core itself may hold these carriers", "r²SCAN in the perfect crystal": "2 Si at 1.86–2.31 Å, 0.0 μB"}, "+2": {"r²SCAN at the core": "2 Si at 1.70–2.02 Å, 1.0 μB", "r²SCAN in the perfect crystal": "1 Si at 1.79 Å, 1.0 μB", "binding_eV": {"r²SCAN": 1.52, "HSE06": 1.39}}, "+1": {"r²SCAN at the core": "2 Si at 1.71–2.01 Å, 0.0 μB", "r²SCAN in the perfect crystal": "2 Si at 1.78–1.79 Å, 0.0 μB", "binding_eV": {"r²SCAN": 2.25, "HSE06": 2.23}}, "0": {"r²SCAN at the core": "1 Si at 1.64 Å, 1.0 μB", "r²SCAN in the perfect crystal": "leaves electrons in a band"}, "−1": {"r²SCAN at the core": "1 Si at 1.64 Å, 0.0 μB, but not stable while the clean core is neutral, so the core itself may hold these carriers", "r²SCAN in the perfect crystal": "leaves electrons in a band"}, "−3": {"r²SCAN at the core": "leaves electrons in a band", "r²SCAN in the perfect crystal": "not calculated"}}, "charge_levels": {"about": "Transitions between the charges that count, in eV above the perfect crystal's valence edge, so with no shallow, hydrogen-like ones. HSE06 has only the charges that r²SCAN makes stable, or nearly so, in or near its gap, at the core or in the crystal. The core's are given only within the window in which the clean core stays neutral, as judged by the clean array's bands and by opening a bond to trap two carriers.", "r²SCAN": {"crystal's_gap": 1.72, "in_the_perfect_crystal": {"+3/+2": 0.66, "+2/+1": 0.87}, "window": [0.52, 1.72], "at_the_core": {"+1/0": 1.64}, "binding_eV_with_the_Fermi_level_at_the_window's_ends": [1.76, 2.33]}, "HSE06": {"crystal's_gap": 2.23, "in_the_perfect_crystal": {"+3/+2": 1.09, "+2/+1": 1.24}, "window": [0.64, 2.23], "at_the_core": {"+1/0": 2.11}, "binding_eV_with_the_Fermi_level_at_the_window's_ends": [1.18, 2.35]}}, "by_place": {"about": "r²SCAN's binding at each unlike place that it relaxed, with the charge +1 there and in the perfect crystal.", "columns": ["x from the core's middle (Å)", "y", "the clean site's volume (% over the crystal's)", "nearest atoms", "binding (eV)"], "rows": [[-0.7, -0.4, 2.5, "2 Si at 1.71–2.01 Å", 2.25], [-0.4, -0.4, 0.9, "2 Si at 1.76–1.94 Å", 1.96], [0.8, 0.4, 0.9, "2 Si at 1.72–1.76 Å", 1.16], [-2.8, -2.1, 11.9, "2 Si at 1.79–1.83 Å", 0.7], [7.9, 8.0, 0.3, "2 Si at 1.79 Å", -0.03, "between the dislocations"], [2.5, 2.9, -4.4, "2 Si at 1.84–1.90 Å", -0.12]]}, "structures_in_r²SCAN": {"about": "Of the main states. Atoms are given in Å from the guest, with z along the line, and at the core y normal to {111}. The crystal's nearest neighbours are 1.89 Å apart. A Löwdin charge depends on its basis, and suits only a comparison of the two places.", "clean_core": {"period_ang": 6.16, "in_6.16_ang_of_line": {"rings_of_3_4_5_or_7_atoms": {"5": 4, "7": 8}, "atoms_without_their_four_usual_neighbours": {"Si bonded to 3 C and 1 Si": 4}}, "shortest_and_longest_bonds_ang": {"Si–C": [1.84, 2.04], "Si–Si": [2.34, 2.34]}, "least_and_greatest_bond_angle_deg": [94, 134]}, "at_the_core": {"ang_from_the_core's_middle": 0.8, "side": "away from the extra half-plane (stretched)", "clean_site's_Voronoi_volume_percent_over_the_crystal's": 2.5, "clean_site's_neighbours": {"Si": 4}, "electron's_potential_energy_at_the_clean_site_over_the_far_atoms'_eV": -0.23, "nearest_atoms": "2 Si at 1.71–2.01 Å", "ang_off_its_site": 1.01, "host_atoms_that_moved_over_0.3_bonds": 0, "Lowdin_charge_e": -0.43, "moment_added_to_the_cell_muB": 0.0, "charge_correction_eV": 0.1, "atoms": ["F 0.00 0.00 0.00", "Si 0.03 1.25 -1.16", "Si 0.39 -1.69 1.00", "C 1.39 -2.12 -0.50", "C 1.07 0.39 -2.32", "Si 0.55 -1.44 -2.09", "Si 0.44 1.21 2.32", "Si -1.97 1.20 1.30", "C -1.47 -2.04 1.11", "C -2.76 0.47 -0.29", "Si -2.44 -1.41 -0.43", "C 0.34 2.95 -0.51", "Si -2.10 1.23 -1.89", "C -1.41 -1.97 -1.98", "Si 2.70 1.16 1.18"]}, "in_the_perfect_crystal": {"nearest_atoms": "1 Si at 1.79 Å", "ang_off_its_site": 0.31, "host_atoms_that_moved_over_0.3_bonds": 0, "Lowdin_charge_e": -0.43, "moment_added_to_the_cell_muB": 1.0, "guest's_Hirshfeld_moment_muB": 0.05, "charge_correction_eV": 0.4, "atoms": ["F 0.00 0.00 0.00", "Si -0.84 0.59 -1.46", "Si -0.90 0.64 2.07", "Si 2.25 0.64 0.25", "Si 0.15 -2.33 0.25", "C -0.74 2.42 -1.29", "C 0.15 -0.11 -2.83", "C -2.53 -0.11 -1.29", "C -0.74 2.43 1.79", "C -2.54 -0.11 1.79", "C 1.93 2.43 0.25", "C -1.65 -2.63 0.25", "C 2.83 -0.11 -1.30", "C 1.05 -2.63 -1.30", "C 0.16 -0.11 3.34", "C 2.82 -0.11 1.81", "C 1.05 -2.62 1.81"]}}, "notes_on_the_results": {"doubts": ["Our DFT code warned of replaced_spins in r²SCAN."]}, "run_times": ["r²SCAN relaxation of the host alone in the dipole's cell, with a search for lower electronic states, in our DFT code (576 atoms): 19 s on one H100.", "a search of a defect's sites and shapes, with the learned potential PET-MAD, 2 runs (576 atoms): 382 to 412 s each on 16 vCPUs (AMD EPYC).", "r²SCAN relaxation of the defect in the dipole's cell, with a search for lower electronic states, in our DFT code, 25 runs (576 atoms): 19 to 90 s each on one H100.", "relaxations with a learned potential, and not DFT, 11 runs (576 atoms): 4 to 17 s each on one shared H100.", "r²SCAN relaxation of the host after the guest has left, in the dipole's cell, with a search for lower electronic states, in our DFT code, 9 runs (576 atoms): 19 to 22 s each on one H100.", "HSE06 single point of the defect in the dipole's cell, with a search for lower electronic states, in our DFT code, 5 runs (576 atoms): 29 to 32 s each on one H100.", "HSE06 single point of the host alone in the dipole's cell, with a search for lower electronic states, in our DFT code (576 atoms): 29 s on one H100.", "r²SCAN relaxation of carriers that the clean core traps, in the dipole's cell, with a search for lower electronic states, in our DFT code, 2 runs (576 atoms): 20 to 21 s each on one H100.", "HSE06 single point of carriers that the clean core traps, in the dipole's cell, with a search for lower electronic states, in our DFT code (576 atoms): 29 s on one H100.", "dielectric-dependent r²SCAN hybrid single point of the defect in the dipole's cell, with a search for lower electronic states, in our DFT code (576 atoms): 40 s on one H100.", "dielectric-dependent r²SCAN hybrid single point of the host alone in the dipole's cell, with a search for lower electronic states, in our DFT code (576 atoms): 43 s on one H100.", "r²SCAN relaxation of the host alone in the perfect supercell, with a search for lower electronic states, in our DFT code (576 atoms): 245 s on 16 vCPUs (AMD EPYC).", "r²SCAN relaxation of the defect in the perfect supercell, with a search for lower electronic states, in our DFT code, 13 runs (576 atoms): 19 to 47 s each on one H100.", "HSE06 single point of the defect in the perfect supercell, with a search for lower electronic states, in our DFT code, 3 runs (576 atoms): 30 to 32 s each on one H100.", "HSE06 single point of the host alone in the perfect supercell, with a search for lower electronic states, in our DFT code (576 atoms): 29 s on one H200.", "dielectric-dependent r²SCAN hybrid single point of the defect in the perfect supercell, with a search for lower electronic states, in our DFT code (576 atoms): 40 s on one H100.", "dielectric-dependent r²SCAN hybrid single point of the host alone in the perfect supercell, with a search for lower electronic states, in our DFT code (576 atoms): 36 s on one H200."]}